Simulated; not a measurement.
{"formula": "Ti(TeO3)2", "space_group": "P2_1/c", "property": "refractive index and optical absorption", "method": {"name": "r²SCAN by independent particles, moved to HSE06's gap, without excitons, local fields, phonons or spin–orbit coupling", "program": "dft", "known_error": "In our tests on 54 crystals with direct gaps over 1.2 eV, it missed the refractive index measured below the gap by 3% on average, while Abbe numbers were about a quarter too high, and absorption near the edge was often only half the measured."}, "notes": ["If p, d or f levels of Te form a band edge, spin–orbit coupling mixes them, which can brighten a weak or forbidden transition, though not one that parity forbids, and can shrink the spread between polarisations.", "The onsets share the error of HSE06's gap. In our tests on 35 oxides of early transition metals to which it gave over 4 eV, HSE06's gap was always wider than the measured one, mostly an edge of absorption, by 1.0 eV on average.", "The remaining notes are on the crystal's structure and ground state.", "The gap in r²SCAN is typically 20 to 30% too narrow, by our tests."], "values": {"refractive_index_at_long_wavelengths": 2.08, "electronic_permittivity": 4.33, "refractive_index_at_589_nm": 2.15, "refractive_index_at_589_nm_by_polarisation": {"at 3° from c": 2.07, "along b": 2.18, "nearly perpendicular to the bc plane": 2.2}, "birefringence_at_long_wavelengths": 0.12, "birefringence_at_589_nm": 0.134, "abbe_number": 20, "onset_of_direct_absorption_at_1_per_μm_eV": 4.25, "onset_above_band_gap_eV": 0.21, "onset_of_direct_absorption_at_10_per_μm_eV": 4.41, "direct_absorption_at_589_nm_per_μm": 0, "efficiency_of_an_ideal_solar_cell_0.5_μm_thick_by_direct_absorption_percent": 0.0}, "structure": {"cell": {"a": 4.881, "b": 8.436, "c": 7.145, "beta": 110.02}, "sites": [["Ti", "2a", 0, 0, 0], ["Te", "4e", 0.3968, 0.1494, 0.6847], ["O", "4e", 0.1108, 0.0664, 0.7749], ["O", "4e", 0.2857, 0.137, 0.1858], ["O", "4e", 0.2987, 0.6687, 0.5702]], "relaxed_in": "r²SCAN", "starting_structure": "a guess, made by putting other elements into another crystal's structure, and relaxing or resizing it with learned potentials"}, "ground_state": {"method": "r²SCAN", "program": "dft", "energy_above_hull_meV_per_atom": 25, "magnetic_order": "none"}, "notes_on_the_results": {"notes": ["Every transition is moved up by 1.00 eV, which makes the least direct gap 4.07 eV, as in HSE06. The band gap in HSE06 is 4.04 eV, and without phonons nothing is absorbed between the two.", "The transition across r²SCAN's least direct gap, at Γ, is weak: its Kane energy 2|p|²/m is 0.37 eV, as a mean over polarisations. The first transition at that point whose mean Kane energy is 1 eV or more lies 0.78 eV higher.", "Some polarisation reaches 1 per μm at 4.09 eV, and at 4.34 eV all of them do, a spread of 0.25 eV.", "Up to 11 eV, the mean ε₂, smoothed, has a peak of 5.2 at 5.3 eV."]}, "run_times": {"this_property": ["HSE06 single point with band energies (18 atoms, 40 k-points, bands at 6 k-points): 2.4 min on 16 vCPUs (AMD EPYC).", "r²SCAN single point with independent-particle optics, 2 runs (18 atoms, 60 k-points): 28 s (1 k-point for the optics, 40 empty bands) and 10 min (68 empty bands) on 4 vCPUs (AMD EPYC).", "Together these used 82 vCPU-minutes."]}}